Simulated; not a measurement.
{"series": "Ions by the loss of I from CoIₙ, in the gas", "what_changes": "the number of I ligands, n", "about": "These values are gathered from the members' own records, and the series may have further members that aren't given here. A pair of members is compared in the methods that have both. The methods disagree on it if two put it in opposite orders, each by more than any stated margin, and it's otherwise too close to tell if one is within that margin. Signs are counted likewise. A percentage is null where the mean size is within the margin. Agreement between methods doesn't show that they're right.", "quantities": [{"quantity": "the threshold at 0 K of dissociative attachment, with the electron on what is lost, in eV", "methods_and_checks": ["A threshold is the least energy that an electron has to bring for the parts at rest, with no barrier or resonance calculated, and a negative one means that the step gives out energy. Single points in PySCF, in a triple-zeta basis with diffuse functions (quadruple zeta for CCSD(T)), on ωB97X-D3(BJ) structures, with a shared spin–orbit shift and, unless the value is vertical, zero-point energy. A member may never have been made. Each ion has the lowest form that any start reached. Other isomers weren't searched for, and may lie lower. Thresholds of attachment aren't checked against measurements."], "members": [{"member": "e⁻ + CoI → Co + I⁻", "ωB97M-V": 0.01, "PBE0-D3(BJ)": -0.19, "r²SCAN-D4": -0.21, "B2GP-PLYP-D3(BJ)": -0.08, "CCSD(T)": -0.09}, {"member": "e⁻ + CoI2 → CoI + I⁻", "ωB97M-V": -0.18, "PBE0-D3(BJ)": 0.03, "r²SCAN-D4": 0.1, "B2GP-PLYP-D3(BJ)": -0.31, "CCSD(T)": 0.05}, {"member": "e⁻ + CoI3 → CoI2 + I⁻", "note": "ωB97M-V is 0.41 eV from CCSD(T) for this value, so the main value is unsure. CCSD(T) is unsure, since its triples move it by 0.61 eV for this value.", "ωB97M-V": -2.42, "PBE0-D3(BJ)": -1.95, "r²SCAN-D4": -1.42, "B2GP-PLYP-D3(BJ)": -1.87, "CCSD(T)": -2.02}], "agreement": {"margin": 0.05, "all methods": {"on_each_member's_sign": {"agree": 1, "disagree": 1, "too_close_to_tell": 1}, "on_each_pair's_order": {"agree": 2, "disagree": 1}}, "PBE0-D3(BJ) against ωB97M-V": {"on_each_member's_sign": {"agree": 1, "disagree": 0, "too_close_to_tell": 2}, "on_each_pair's_order": {"agree": 2, "disagree": 1}, "mean_difference": 0.16, "mean_absolute_difference_as_percent_of_the_mean_size": 33.7, "mean_absolute_difference_in_changes_between_members_as_percent_of_their_mean_size": 27.6}, "r²SCAN-D4 against ωB97M-V": {"on_each_member's_sign": {"agree": 1, "disagree": 1, "too_close_to_tell": 1}, "on_each_pair's_order": {"agree": 2, "disagree": 1}, "mean_difference": 0.353, "mean_absolute_difference_as_percent_of_the_mean_size": 57.5, "mean_absolute_difference_in_changes_between_members_as_percent_of_their_mean_size": 50.2}, "B2GP-PLYP-D3(BJ) against ωB97M-V": {"on_each_member's_sign": {"agree": 2, "disagree": 0, "too_close_to_tell": 1}, "on_each_pair's_order": {"agree": 3, "disagree": 0}, "mean_difference": 0.11, "mean_absolute_difference_as_percent_of_the_mean_size": 29.5, "mean_absolute_difference_in_changes_between_members_as_percent_of_their_mean_size": 28.0}, "CCSD(T) against ωB97M-V": {"on_each_member's_sign": {"agree": 1, "disagree": 0, "too_close_to_tell": 2}, "on_each_pair's_order": {"agree": 2, "disagree": 1}, "mean_difference": 0.177, "mean_absolute_difference_as_percent_of_the_mean_size": 28.0, "mean_absolute_difference_in_changes_between_members_as_percent_of_their_mean_size": 20.6}}}, {"quantity": "the threshold at 0 K of dissociative ionisation, in eV", "methods_and_checks": ["A threshold is the least energy that an electron has to bring for the parts at rest, with no barrier or resonance calculated, and a negative one means that the step gives out energy. Single points in PySCF, in a triple-zeta basis with diffuse functions (quadruple zeta for CCSD(T)), on ωB97X-D3(BJ) structures, with a shared spin–orbit shift and, unless the value is vertical, zero-point energy. A member may never have been made. Each ion has the lowest form that any start reached. Other isomers weren't searched for, and may lie lower. The check that follows covers only the members that are marked as within it. On 16 measured thresholds of dissociative ionisation (of halomethanes, three hydrides and three carbonyls), ωB97M-V is off by a mean of 0.25 eV (2.1%), which passes the limit of 3% that was set beforehand, as do its trends."], "members": [{"member": "e⁻ + CoI → Co⁺ + I + 2 e⁻", "note": "The spin–orbit shift, which is only rough for a transition metal's ions, is 0.33 eV for this value.", "ωB97M-V": 10.18, "PBE0-D3(BJ)": 10.4, "r²SCAN-D4": 10.78, "B2GP-PLYP-D3(BJ)": 10.25, "CCSD(T)": 10.24}, {"member": "e⁻ + CoI2 → CoI⁺ + I + 2 e⁻", "note": "The spin–orbit shift, which is only rough for a transition metal's ions, is 0.33 eV for this value. In PBE0-D3(BJ) and r²SCAN-D4, CoI⁺ slid away from the electronic state that it started in.", "ωB97M-V": 11.13, "PBE0-D3(BJ)": 11.12, "r²SCAN-D4": 11.2, "B2GP-PLYP-D3(BJ)": 11.22, "CCSD(T)": 11.25}, {"member": "e⁻ + CoI3 → CoI2⁺ + I + 2 e⁻", "note": "The methods disagree on the spin of CoI2⁺: the triplet is lower in ωB97M-V, by up to 0.15 eV. The relaxed CoI2⁺ is taken as the quintet in every method. The spin–orbit shift, which is only rough for a transition metal's ions, is 0.39 eV for this value.", "ωB97M-V": 10.19, "PBE0-D3(BJ)": 10.27, "r²SCAN-D4": 10.41, "B2GP-PLYP-D3(BJ)": 10.05, "CCSD(T)": 10.36}], "agreement": {"margin": 0.05, "all methods": {"on_each_member's_sign": {"agree": 3, "disagree": 0}, "on_each_pair's_order": {"agree": 2, "disagree": 1}}, "PBE0-D3(BJ) against ωB97M-V": {"on_each_member's_sign": {"agree": 3, "disagree": 0}, "on_each_pair's_order": {"agree": 2, "disagree": 0, "too_close_to_tell": 1}, "mean_difference": 0.0967, "mean_absolute_difference_as_percent_of_the_mean_size": 1.0, "mean_absolute_difference_in_changes_between_members_as_percent_of_their_mean_size": 24.2}, "r²SCAN-D4 against ωB97M-V": {"on_each_member's_sign": {"agree": 3, "disagree": 0}, "on_each_pair's_order": {"agree": 2, "disagree": 0, "too_close_to_tell": 1}, "mean_difference": 0.297, "mean_absolute_difference_as_percent_of_the_mean_size": 2.8, "mean_absolute_difference_in_changes_between_members_as_percent_of_their_mean_size": 55.8}, "B2GP-PLYP-D3(BJ) against ωB97M-V": {"on_each_member's_sign": {"agree": 3, "disagree": 0}, "on_each_pair's_order": {"agree": 2, "disagree": 0, "too_close_to_tell": 1}, "mean_difference": 0.00667, "mean_absolute_difference_as_percent_of_the_mean_size": 1.0, "mean_absolute_difference_in_changes_between_members_as_percent_of_their_mean_size": 24.2}, "CCSD(T) against ωB97M-V": {"on_each_member's_sign": {"agree": 3, "disagree": 0}, "on_each_pair's_order": {"agree": 2, "disagree": 0, "too_close_to_tell": 1}, "mean_difference": 0.117, "mean_absolute_difference_as_percent_of_the_mean_size": 1.1, "mean_absolute_difference_in_changes_between_members_as_percent_of_their_mean_size": 11.6}}}, {"quantity": "the threshold at 0 K of dissociative attachment, with the electron on what remains, in eV", "methods_and_checks": ["A threshold is the least energy that an electron has to bring for the parts at rest, with no barrier or resonance calculated, and a negative one means that the step gives out energy. Single points in PySCF, in a triple-zeta basis with diffuse functions (quadruple zeta for CCSD(T)), on ωB97X-D3(BJ) structures, with a shared spin–orbit shift and, unless the value is vertical, zero-point energy. A member may never have been made. Each ion has the lowest form that any start reached. Other isomers weren't searched for, and may lie lower. Thresholds of attachment aren't checked against measurements."], "members": [{"member": "e⁻ + CoI → Co⁻ + I", "note": "The spin–orbit shift, which is only rough for a transition metal's ions, is 0.28 eV for this value.", "ωB97M-V": 1.93, "PBE0-D3(BJ)": 1.91, "r²SCAN-D4": 1.89, "B2GP-PLYP-D3(BJ)": 1.97, "CCSD(T)": 1.78}, {"member": "e⁻ + CoI2 → CoI⁻ + I", "note": "The methods disagree on the spin of CoI⁻: the doublet is lower in B2GP-PLYP-D3(BJ), by up to 0.13 eV. The relaxed CoI⁻ is taken as the quartet in every method.", "ωB97M-V": 1.3, "PBE0-D3(BJ)": 1.45, "r²SCAN-D4": 1.41, "B2GP-PLYP-D3(BJ)": 1.61, "CCSD(T)": 1.45}, {"member": "e⁻ + CoI3 → CoI2⁻ + I", "note": "ωB97M-V is 0.53 eV from CCSD(T) for this value, so the main value is unsure.", "ωB97M-V": -2.42, "PBE0-D3(BJ)": -1.72, "r²SCAN-D4": -1.17, "B2GP-PLYP-D3(BJ)": -2.09, "CCSD(T)": -1.88}], "agreement": {"margin": 0.05, "all methods": {"on_each_member's_sign": {"agree": 3, "disagree": 0}, "on_each_pair's_order": {"agree": 3, "disagree": 0}}, "PBE0-D3(BJ) against ωB97M-V": {"on_each_member's_sign": {"agree": 3, "disagree": 0}, "on_each_pair's_order": {"agree": 3, "disagree": 0}, "mean_difference": 0.277, "mean_absolute_difference_as_percent_of_the_mean_size": 15.4, "mean_absolute_difference_in_changes_between_members_as_percent_of_their_mean_size": 16.6}, "r²SCAN-D4 against ωB97M-V": {"on_each_member's_sign": {"agree": 3, "disagree": 0}, "on_each_pair's_order": {"agree": 3, "disagree": 0}, "mean_difference": 0.44, "mean_absolute_difference_as_percent_of_the_mean_size": 24.8, "mean_absolute_difference_in_changes_between_members_as_percent_of_their_mean_size": 29.7}, "B2GP-PLYP-D3(BJ) against ωB97M-V": {"on_each_member's_sign": {"agree": 3, "disagree": 0}, "on_each_pair's_order": {"agree": 3, "disagree": 0}, "mean_difference": 0.227, "mean_absolute_difference_as_percent_of_the_mean_size": 12.0, "mean_absolute_difference_in_changes_between_members_as_percent_of_their_mean_size": 6.7}, "CCSD(T) against ωB97M-V": {"on_each_member's_sign": {"agree": 3, "disagree": 0}, "on_each_pair's_order": {"agree": 3, "disagree": 0}, "mean_difference": 0.18, "mean_absolute_difference_as_percent_of_the_mean_size": 14.9, "mean_absolute_difference_in_changes_between_members_as_percent_of_their_mean_size": 15.9}}}]}